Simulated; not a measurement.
{"formula": "Y7GeS5", "space_group": "Cmcm", "property": "electric field gradients and quadrupole couplings", "method": {"name": "r²SCAN", "program": "dft", "known_error": "In our tests on 74 crystals, 83 quadrupole couplings of various elements lay typically 10% from the measured ones, and within 25% four times in five, though small ones can be far off."}, "notes": ["The gradients are for atoms at rest. Vzz is the tensor's principal value of largest size. A coupling is the size of eQVzz/h, for the isotope's tabulated quadrupole moment Q (Stone, IAEA, INDC(NDS)-0833, 2021). A site's number counts its element's sites in the structure's order."], "caution": "Some of these results are doubtful; see the notes after them.", "structure": {"cell": {"a": 3.948, "b": 12.797, "c": 23.157}, "sites": [["Y", "4c", 0, 0.4667, 0.25], ["Y", "8f", 0, 0.0942, 0.6138], ["Y", "8f", 0, 0.185, 0.1777], ["Y", "8f", 0, 0.3614, 0.537], ["Ge", "4c", 0, 0.8029, 0.25], ["S", "4a", 0, 0, 0], ["S", "8f", 0, 0.2745, 0.0711], ["S", "8f", 0, 0.4533, 0.6419]], "relaxed_in": "r²SCAN", "starting_structure": "a calculated one from the Alexandria database"}, "values": {"sites": {"Y1": {"Vzz_1e21_V_per_m2": -2.96, "asymmetry": 0.45}, "Y2": {"Vzz_1e21_V_per_m2": 2.9, "asymmetry": 0.07}, "Y3": {"Vzz_1e21_V_per_m2": -1.87, "asymmetry": 0.99}, "Y4": {"Vzz_1e21_V_per_m2": -2.24, "asymmetry": 0.11}, "Ge": {"Vzz_1e21_V_per_m2": -8.46, "asymmetry": 0.81, "isotope": "73Ge", "quadrupole_coupling_size_MHz": 40.1, "highest_NQR_line_MHz": 6.31}, "S1": {"Vzz_1e21_V_per_m2": 0.96, "asymmetry": 0.7, "Vzz_axis": "towards a neighbouring Y", "isotope": "33S", "quadrupole_coupling_size_MHz": 1.61, "highest_NQR_line_MHz": 0.867}, "S2": {"Vzz_1e21_V_per_m2": -0.48, "asymmetry": 0.77, "Vzz_axis": "at 24° to its shortest bond (to Y)", "isotope": "33S", "quadrupole_coupling_size_MHz": 0.807, "highest_NQR_line_MHz": 0.441}, "S3": {"Vzz_1e21_V_per_m2": -1.18, "asymmetry": 0.25, "Vzz_axis": "along c", "isotope": "33S", "quadrupole_coupling_size_MHz": 1.98, "highest_NQR_line_MHz": 1.0}}}, "ground_state": {"method": "r²SCAN", "program": "dft", "energy_above_hull_meV_per_atom": 20, "magnetic_order": "none"}, "notes_on_the_results": {"notes": ["At S1, a coarser mesh of k-points changes the gradient by 6%.", "At S2, a coarser mesh of k-points changes the gradient by 16%.", "By Löwdin's projections, S1's p orbital along the axis of Vzz holds 1.59 electrons, and the two across it 1.59 each on average; S2's p orbital along the axis of Vzz holds 1.57 electrons, and the two across it 1.57 each on average; S3's p orbital along the axis of Vzz holds 1.57 electrons, and the two across it 1.56 each on average. These counts move charge from anions to cations, so they compare only between sites with like neighbours, and to about 0.03 electron. In our tests an imbalance of under 0.2 electron followed the gradient poorly.", "At Y1, Y2, Y3, Y4 and Ge, a coarser mesh of k-points may change the gradient by up to a quarter, or by 0.04 × 10²¹ V/m² where it is small.", "Where the asymmetry is near 1, Vzz's sign and axis say little."]}, "run_times": {"this_property": ["r²SCAN single point with electric field gradients, 2 runs (26 atoms): 16 s (96 k-points) and 25 s (216 k-points) on 16 vCPUs (AMD EPYC).", "r²SCAN single point (26 atoms, 216 k-points): 58 s on 16 vCPUs (Intel Xeon).", "Together these used 26 vCPU-minutes."]}}